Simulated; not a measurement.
{"material": "amorphous Si₀.₉Al₀.₁O₁.₉₅ on Si", "family": "amorphous insulators on silicon, germanium and other cubic channels", "design": {"channel": "Si", "host": "Si", "guest": "Al", "share": 0.1, "nitrogen": 0}, "what": "one periodic stack of amorphous Si₀.₉Al₀.₁O₁.₉₅ and Si(001), with two interfaces", "formula": "Al4O100Si127", "method": "A stack is periodic, with two abrupt interfaces on Si(001), and has no native oxide, interlayer, hydrogen or fixed charge. The insulator has just enough extra anions to take the electrons of the faces' cut bonds. The insulator was melted and quenched between the faces by the learned potential PET-MAD, with every mass set to 25 u, under restraints that keep the channel whole, its back bonds free of anions, the anions apart and the film unpolarised. Then r²SCAN relaxed it for up to about eight steps at one k-point, with the channel's inner planes held, and lined up the two sides by the potentials at their atoms. The insulator's edges are medians over 6 cells of the glass alone, which PET-MAD quenched and r²SCAN relaxed. They are from PBE0 with 1/ε∞ of exact exchange, in one snapshot of PET-MAD's zero-point and 300 K vibrations. The channel's edges are HSE06's at r²SCAN's lattice, with the valence edge raised as spin–orbit coupling raises r²SCAN's. The code is our DFT code, but for the channel's lattice and spin–orbit shift and the glass's ε∞, which are VASP's.", "check_against_measurements": {"summary": "This method failed its check, against internal photoemission from one group on 12 channels and photoemission from seven groups on silicon. Between channels, a change in the insulator's conduction edge over the channel's valence edge was 0.68 eV off (root mean square), where 0.5 was allowed and predicting no change gives 0.70. A change of insulator was 0.69 eV off for electrons, against 0.64, and 0.87 for holes, against 0.92. Without silica, both were about twice as far off as predicting no change. Against internal photoemission, the conduction edges of insulators other than silica lay 0.5 eV too low on silicon, on average, and 0.5 eV too high on germanium. Barriers for holes were 0.7 eV too high on average, and Al₂O₃'s and HfO₂'s on silicon 0.9 to 2.3 eV too high. Nine of the alloy channels weren't compared, SiGe among them. The channel's gap, which the barrier for electrons subtracts, is unchecked, as are the density, the permittivity and the bonds.", "properties": {}}, "caveats": ["The potential feels no long-range field, and it sets where the ions near the interface end up, and so the interface's dipole. Melting eight pairs again in r²SCAN moved their mean barriers by up to 0.7 eV, and the standard errors leave that out.", "A stack has a gap if r²SCAN gives it over 0.3 eV at its one k-point. The others are averaged in, and the mean is unsound if they are the majority.", "By our own rule, a cell is partly crystallised if its cations' strongest Bragg peak is over half a perfect crystal's. Glassy ones have 0.15 to 0.4 of it, and some lie between.", "The hybrid's gaps of these glasses can miss those of real films by about 2 eV either way. Silica's is 9.9 eV against a measured 8.9 (Afanas'ev and Stesmans, 2000)."], "against_photoemission": "This very pair wasn't compared. In the check's SiO₂ on Si, the insulator's conduction edge over the channel's valence edge is 0.11 eV below the median of 3 series of measurements (whose values span 0.2 eV), and the barrier for holes is 1.13 eV above the median of 5 series of measurements (whose values span 0.5 eV). This design may miss by another amount.", "this_stack": {"electron_barrier_ev": 1.648, "hole_barrier_ev": 6.553, "r2scan_gap_at_one_k_point_ev": 1.228}, "mean_of_all_stacks": {"electron_barrier_ev": 3.134, "hole_barrier_ev": 5.068, "percent_with_a_gap": 90.0}, "partly_crystallised": false, "strongest_bragg_peak_of_the_cations": 0.169, "mean_atom_of_the_channel_faces": {"bonds_to_insulator_anions": 2.125, "bonds_to_insulator_cations": 0.062, "bonds_along_the_face": 0.0, "share_with_under_four_bonds": 0.0}, "largest_force_left_ev_angstrom": 0.113, "quench_ps": 13.8, "structure_from_learned_potential": {"lattice_angstrom": [[10.88, 0.0, 0.0], [0.0, 10.88, 0.0], [0.0, 0.0, 30.96]], "sites_fractional": [["Si", 0.0343, 0.021, 0.4396], ["Si", 0.2338, 0.2319, 0.4431], ["Si", 0.0119, 0.492, 0.4446], ["Si", 0.2199, 0.7115, 0.4339], ["Si", 0.4864, 0.9889, 0.4365], ["Si", 0.7898, 0.2883, 0.4391], ["Si", 0.527, 0.5213, 0.4393], ["Si", 0.7295, 0.7263, 0.4379], ["Si", 0.1271, 0.3702, 0.3972], ["Si", 0.3731, 0.1282, 0.396], ["Si", 0.1305, 0.8755, 0.3948], ["Si", 0.378, 0.6178, 0.3948], ["Si", 0.6329, 0.3772, 0.3964], ["Si", 0.8808, 0.1259, 0.3984], ["Si", 0.619, 0.8664, 0.3945], ["Si", 0.8801, 0.6183, 0.3983], ["Si", 0.0011, 0.2486, 0.3521], ["Si", 0.2522, 0.0017, 0.3511], ["Si", 0.997, 0.7505, 0.3528], ["Si", 0.2501, 0.4943, 0.3518], ["Si", 0.5022, 0.2525, 0.353], ["Si", 0.7498, 0.9998, 0.3538], ["Si", 0.4964, 0.7462, 0.3502], ["Si", 0.753, 0.5031, 0.3515], ["Si", 0.125, 0.125, 0.3075], ["Si", 0.375, 0.375, 0.3075], ["Si", 0.125, 0.625, 0.3075], ["Si", 0.375, 0.875, 0.3075], ["Si", 0.625, 0.125, 0.3075], ["Si", 0.875, 0.375, 0.3075], ["Si", 0.625, 0.625, 0.3075], ["Si", 0.875, 0.875, 0.3075], ["Si", 0.0, 0.0, 0.2636], ["Si", 0.25, 0.25, 0.2636], ["Si", 0.0, 0.5, 0.2636], ["Si", 0.25, 0.75, 0.2636], ["Si", 0.5, 0.0, 0.2636], ["Si", 0.75, 0.25, 0.2636], ["Si", 0.5, 0.5, 0.2636], ["Si", 0.75, 0.75, 0.2636], ["Si", 0.125, 0.375, 0.2196], ["Si", 0.375, 0.125, 0.2196], ["Si", 0.125, 0.875, 0.2196], ["Si", 0.375, 0.625, 0.2196], ["Si", 0.625, 0.375, 0.2196], ["Si", 0.875, 0.125, 0.2196], ["Si", 0.625, 0.875, 0.2196], ["Si", 0.875, 0.625, 0.2196], ["Si", 0.0, 0.25, 0.1757], ["Si", 0.25, 0.0, 0.1757], ["Si", 0.0, 0.75, 0.1757], ["Si", 0.25, 0.5, 0.1757], ["Si", 0.5, 0.25, 0.1757], ["Si", 0.75, 0.0, 0.1757], ["Si", 0.5, 0.75, 0.1757], ["Si", 0.75, 0.5, 0.1757], ["Si", 0.125, 0.125, 0.1318], ["Si", 0.375, 0.375, 0.1318], ["Si", 0.125, 0.625, 0.1318], ["Si", 0.375, 0.875, 0.1318], ["Si", 0.625, 0.125, 0.1318], ["Si", 0.875, 0.375, 0.1318], ["Si", 0.625, 0.625, 0.1318], ["Si", 0.875, 0.875, 0.1318], ["Si", 0.9971, 0.0011, 0.0862], ["Si", 0.2546, 0.2486, 0.088], ["Si", 0.9942, 0.5028, 0.0877], ["Si", 0.2508, 0.7512, 0.0879], ["Si", 0.5041, 0.9981, 0.0858], ["Si", 0.752, 0.2476, 0.0843], ["Si", 0.5015, 0.497, 0.0897], ["Si", 0.753, 0.7495, 0.0864], ["Si", 0.1221, 0.3737, 0.048], ["Si", 0.3801, 0.1262, 0.0419], ["Si", 0.1265, 0.8757, 0.0437], ["Si", 0.372, 0.6145, 0.0474], ["Si", 0.6277, 0.3859, 0.0431], ["Si", 0.872, 0.1174, 0.0368], ["Si", 0.6296, 0.8728, 0.0402], ["Si", 0.8853, 0.6345, 0.04], ["Si", 0.0228, 0.2383, 0.0011], ["Si", 0.2232, 0.0273, 0.0018], ["Si", 0.0266, 0.7501, 0.9922], ["Si", 0.2248, 0.5132, 0.0039], ["Si", 0.5201, 0.2451, 0.0005], ["Si", 0.7907, 0.9481, 0.992], ["Si", 0.504, 0.726, 0.0045], ["Si", 0.7244, 0.542, 0.0002], ["Si", 0.4865, 0.6173, 0.6562], ["Si", 0.8084, 0.0879, 0.7975], ["O", 0.0208, 0.5393, 0.9224], ["O", 0.7461, 0.2091, 0.777], ["Si", 0.6618, 0.327, 0.7756], ["Si", 0.372, 0.3957, 0.5152], ["O", 0.2748, 0.3992, 0.6325], ["O", 0.4861, 0.8623, 0.8099], ["O", 0.9048, 0.2855, 0.707], ["Si", 0.9925, 0.214, 0.6718], ["O", 0.0456, 0.1107, 0.9056], ["O", 0.5861, 0.1408, 0.5422], ["O", 0.2625, 0.84, 0.714], ["O", 0.4815, 0.5009, 0.6221], ["O", 0.8002, 0.9694, 0.7086], ["O", 0.7362, 0.3282, 0.5756], ["Si", 0.1677, 0.4633, 0.7694], ["Si", 0.8554, 0.3504, 0.6044], ["O", 0.5144, 0.0621, 0.763], ["O", 0.4474, 0.3384, 0.5618], ["O", 0.8984, 0.8421, 0.554], ["O", 0.2635, 0.7337, 0.4841], ["O", 0.5976, 0.8439, 0.8826], ["Si", 0.0933, 0.6581, 0.9047], ["Si", 0.7185, 0.5428, 0.8216], ["O", 0.7124, 0.7016, 0.5795], ["Si", 0.4407, 0.1865, 0.7516], ["Si", 0.3807, 0.8896, 0.938], ["O", 0.3614, 0.8606, 0.8867], ["O", 0.7785, 0.0193, 0.5149], ["O", 0.4567, 0.2887, 0.9501], ["O", 0.3516, 0.6474, 0.6747], ["O", 0.3733, 0.4345, 0.8816], ["Si", 0.6761, 0.9064, 0.694], ["Si", 0.012, 0.5186, 0.5439], ["O", 0.6097, 0.6322, 0.986], ["O", 0.0015, 0.9211, 0.8488], ["O", 0.5893, 0.0692, 0.4624], ["O", 0.8581, 0.5356, 0.8041], ["O", 0.0917, 0.3453, 0.8815], ["O", 0.059, 0.5666, 0.7601], ["Si", 0.471, 0.8003, 0.8573], ["Si", 0.3682, 0.4397, 0.5957], ["O", 0.1113, 0.6134, 0.4369], ["Si", 0.7383, 0.4602, 0.9047], ["O", 0.1105, 0.3296, 0.7785], ["O", 0.105, 0.59, 0.5784], ["O", 0.9281, 0.0577, 0.7678], ["O", 0.3926, 0.9305, 0.4727], ["Al", 0.532, 0.0445, 0.5859], ["O", 0.7849, 0.8003, 0.4797], ["O", 0.2334, 0.6216, 0.8917], ["Si", 0.5581, 0.1551, 0.6718], ["Si", 0.3412, 0.3548, 0.9244], ["O", 0.7095, 0.9775, 0.8004], ["O", 0.124, 0.71, 0.6581], ["O", 0.1598, 0.8258, 0.7934], ["Si", 0.8586, 0.7075, 0.572], ["O", 0.9233, 0.2307, 0.6255], ["O", 0.9844, 0.317, 0.9578], ["O", 0.2686, 0.4348, 0.9597], ["O", 0.515, 0.732, 0.6257], ["Si", 0.3209, 0.8489, 0.5086], ["O", 0.3775, 0.0357, 0.5897], ["O", 0.5009, 0.9753, 0.9448], ["O", 0.8707, 0.12, 0.8438], ["O", 0.8967, 0.6104, 0.5352], ["O", 0.1344, 0.1247, 0.4572], ["Si", 0.6886, 0.5834, 0.7325], ["Si", 0.0535, 0.6144, 0.6277], ["O", 0.2783, 0.2251, 0.9066], ["O", 0.829, 0.6301, 0.7267], ["O", 0.6656, 0.4042, 0.8185], ["O", 0.1306, 0.1392, 0.9876], ["Si", 0.9249, 0.6232, 0.7689], ["O", 0.2849, 0.8463, 0.6273], ["O", 0.6305, 0.3642, 0.9029], ["Si", 0.3161, 0.905, 0.5815], ["O", 0.7749, 0.5026, 0.9527], ["O", 0.6429, 0.6122, 0.7815], ["O", 0.7431, 0.9582, 0.9414], ["O", 0.5861, 0.0101, 0.673], ["O", 0.9585, 0.409, 0.5742], ["O", 0.0631, 0.7657, 0.9387], ["O", 0.0282, 0.8719, 0.7236], ["Si", 0.7769, 0.3415, 0.691], ["O", 0.4705, 0.4612, 0.4848], ["O", 0.6161, 0.0981, 0.8873], ["O", 0.7328, 0.2439, 0.4861], ["Si", 0.642, 0.795, 0.6111], ["Si", 0.9409, 0.9901, 0.7208], ["Al", 0.6002, 0.2219, 0.9221], ["Si", 0.2569, 0.7639, 0.6693], ["O", 0.7098, 0.5775, 0.8718], ["O", 0.2954, 0.2947, 0.4888], ["O", 0.6254, 0.6264, 0.4551], ["O", 0.2648, 0.964, 0.956], ["O", 0.9179, 0.6702, 0.6186], ["O", 0.6354, 0.1799, 0.9755], ["O", 0.2579, 0.5171, 0.8089], ["O", 0.1293, 0.2671, 0.6765], ["Si", 0.1456, 0.2092, 0.8858], ["Si", 0.6761, 0.1145, 0.5004], ["O", 0.6291, 0.9249, 0.5886], ["O", 0.4361, 0.6555, 0.8492], ["O", 0.9978, 0.0716, 0.6824], ["O", 0.0592, 0.477, 0.4975], ["O", 0.0418, 0.6915, 0.8568], ["O", 0.1347, 0.6269, 0.9944], ["Si", 0.1614, 0.898, 0.747], ["O", 0.7176, 0.4227, 0.7334], ["O", 0.5263, 0.306, 0.7601], ["O", 0.2186, 0.9178, 0.5404], ["O", 0.9049, 0.8547, 0.9884], ["O", 0.8612, 0.3905, 0.8875], ["Si", 0.9874, 0.399, 0.9143], ["Al", 0.593, 0.2749, 0.5751], ["Si", 0.3219, 0.5574, 0.856], ["O", 0.171, 0.0432, 0.7531], ["O", 0.5503, 0.1825, 0.6199], ["Si", 0.863, 0.8992, 0.5073], ["O", 0.4133, 0.7644, 0.9639], ["O", 0.0622, 0.4875, 0.6558], ["O", 0.8925, 0.3882, 0.4514], ["O", 0.5887, 0.594, 0.6944], ["Si", 0.62, 0.9677, 0.9125], ["O", 0.9279, 0.76, 0.7893], ["O", 0.4344, 0.1865, 0.698], ["Si", 0.5782, 0.9368, 0.7793], ["Si", 0.9997, 0.0623, 0.8587], ["O", 0.6075, 0.8516, 0.7364], ["O", 0.1259, 0.1382, 0.8368], ["Si", 0.0373, 0.7992, 0.8223], ["O", 0.9828, 0.9443, 0.4813], ["Al", 0.1724, 0.1812, 0.7817], ["O", 0.3262, 0.2105, 0.7804], ["O", 0.3048, 0.4878, 0.5504], ["O", 0.232, 0.4527, 0.72], ["Si", 0.1783, 0.4072, 0.6736], ["O", 0.7116, 0.8081, 0.6577], ["O", 0.7965, 0.4219, 0.648], ["O", 0.4089, 0.818, 0.5505], ["O", 0.6746, 0.236, 0.6867]]}, "structure_after_r2scan": {"lattice_angstrom": [[10.88, 0.0, 0.0], [0.0, 10.88, 0.0], [0.0, 0.0, 30.96]], "sites_fractional": [["Si", 0.035, 0.0245, 0.4396], ["Si", 0.2331, 0.234, 0.4421], ["Si", 0.0104, 0.4963, 0.444], ["Si", 0.2213, 0.7126, 0.4342], ["Si", 0.4875, 0.991, 0.4357], ["Si", 0.7905, 0.2931, 0.4385], ["Si", 0.5286, 0.5259, 0.4387], ["Si", 0.7279, 0.7314, 0.4378], ["Si", 0.127, 0.3732, 0.3976], ["Si", 0.3743, 0.1307, 0.3962], ["Si", 0.1315, 0.8777, 0.3957], ["Si", 0.3775, 0.6189, 0.3947], ["Si", 0.6335, 0.3805, 0.3963], ["Si", 0.8805, 0.128, 0.3989], ["Si", 0.6182, 0.8681, 0.3941], ["Si", 0.8788, 0.6229, 0.3992], ["Si", 0.0022, 0.25, 0.3521], ["Si", 0.2528, 0.0025, 0.3512], ["Si", 0.9982, 0.7518, 0.353], ["Si", 0.2503, 0.4946, 0.3516], ["Si", 0.5036, 0.2542, 0.3527], ["Si", 0.7506, 0.0013, 0.3535], ["Si", 0.4966, 0.7465, 0.3499], ["Si", 0.7545, 0.506, 0.3514], ["Si", 0.125, 0.125, 0.3075], ["Si", 0.375, 0.375, 0.3075], ["Si", 0.125, 0.625, 0.3075], ["Si", 0.375, 0.875, 0.3075], ["Si", 0.625, 0.125, 0.3075], ["Si", 0.875, 0.375, 0.3075], ["Si", 0.625, 0.625, 0.3075], ["Si", 0.875, 0.875, 0.3075], ["Si", 0.0, 0.0, 0.2636], ["Si", 0.25, 0.25, 0.2636], ["Si", 0.0, 0.5, 0.2636], ["Si", 0.25, 0.75, 0.2636], ["Si", 0.5, 0.0, 0.2636], ["Si", 0.75, 0.25, 0.2636], ["Si", 0.5, 0.5, 0.2636], ["Si", 0.75, 0.75, 0.2636], ["Si", 0.125, 0.375, 0.2196], ["Si", 0.375, 0.125, 0.2196], ["Si", 0.125, 0.875, 0.2196], ["Si", 0.375, 0.625, 0.2196], ["Si", 0.625, 0.375, 0.2196], ["Si", 0.875, 0.125, 0.2196], ["Si", 0.625, 0.875, 0.2196], ["Si", 0.875, 0.625, 0.2196], ["Si", 0.0, 0.25, 0.1757], ["Si", 0.25, 0.0, 0.1757], ["Si", 0.0, 0.75, 0.1757], ["Si", 0.25, 0.5, 0.1757], ["Si", 0.5, 0.25, 0.1757], ["Si", 0.75, 0.0, 0.1757], ["Si", 0.5, 0.75, 0.1757], ["Si", 0.75, 0.5, 0.1757], ["Si", 0.125, 0.125, 0.1318], ["Si", 0.375, 0.375, 0.1318], ["Si", 0.125, 0.625, 0.1318], ["Si", 0.375, 0.875, 0.1318], ["Si", 0.625, 0.125, 0.1318], ["Si", 0.875, 0.375, 0.1318], ["Si", 0.625, 0.625, 0.1318], ["Si", 0.875, 0.875, 0.1318], ["Si", 0.9958, 0.0016, 0.0864], ["Si", 0.2537, 0.2488, 0.0882], ["Si", 0.9932, 0.5029, 0.0879], ["Si", 0.2494, 0.7517, 0.0882], ["Si", 0.5026, 0.9994, 0.0861], ["Si", 0.7503, 0.2477, 0.0848], ["Si", 0.4993, 0.4989, 0.0899], ["Si", 0.7513, 0.7496, 0.0865], ["Si", 0.1191, 0.3719, 0.0485], ["Si", 0.377, 0.1252, 0.0417], ["Si", 0.1232, 0.8744, 0.044], ["Si", 0.3681, 0.6144, 0.0473], ["Si", 0.6245, 0.3853, 0.0439], ["Si", 0.8672, 0.1163, 0.0371], ["Si", 0.6246, 0.8721, 0.0407], ["Si", 0.8809, 0.6316, 0.0399], ["Si", 0.0187, 0.236, 0.0027], ["Si", 0.2191, 0.0259, 0.0026], ["Si", 0.0197, 0.7488, 0.9938], ["Si", 0.2195, 0.5123, 0.0048], ["Si", 0.5171, 0.2457, 0.0014], ["Si", 0.7848, 0.9468, 0.9938], ["Si", 0.5007, 0.7253, 0.005], ["Si", 0.7187, 0.5392, 0.0012], ["Si", 0.4848, 0.6268, 0.6559], ["Si", 0.8045, 0.0894, 0.798], ["O", 0.0114, 0.5378, 0.9223], ["O", 0.7426, 0.2097, 0.7766], ["Si", 0.6585, 0.3275, 0.775], ["Si", 0.3682, 0.4032, 0.5134], ["O", 0.2754, 0.4099, 0.6323], ["O", 0.485, 0.86, 0.8101], ["O", 0.9028, 0.2906, 0.7067], ["Si", 0.9891, 0.2193, 0.6708], ["O", 0.0404, 0.1068, 0.9062], ["O", 0.5848, 0.1468, 0.541], ["O", 0.2574, 0.8455, 0.7135], ["O", 0.4786, 0.5145, 0.6204], ["O", 0.7961, 0.9803, 0.7097], ["O", 0.7307, 0.3377, 0.5761], ["Si", 0.164, 0.4638, 0.769], ["Si", 0.8512, 0.3569, 0.6041], ["O", 0.506, 0.0618, 0.7637], ["O", 0.4443, 0.3461, 0.5617], ["O", 0.895, 0.8476, 0.554], ["O", 0.2734, 0.7318, 0.484], ["O", 0.5914, 0.8425, 0.8836], ["Si", 0.085, 0.6569, 0.9057], ["Si", 0.7158, 0.5424, 0.8216], ["O", 0.7092, 0.7073, 0.5806], ["Si", 0.4364, 0.1876, 0.7508], ["Si", 0.3744, 0.8894, 0.9382], ["O", 0.3551, 0.8605, 0.8865], ["O", 0.7794, 0.0269, 0.516], ["O", 0.4512, 0.291, 0.9511], ["O", 0.3503, 0.6552, 0.6749], ["O", 0.365, 0.4331, 0.8815], ["Si", 0.6748, 0.9137, 0.694], ["Si", 0.0093, 0.5228, 0.5435], ["O", 0.6071, 0.6324, 0.9863], ["O", 0.9979, 0.922, 0.8474], ["O", 0.5919, 0.0677, 0.4624], ["O", 0.8553, 0.5356, 0.804], ["O", 0.0835, 0.3427, 0.883], ["O", 0.0552, 0.5667, 0.7596], ["Si", 0.4657, 0.7996, 0.858], ["Si", 0.3665, 0.4492, 0.5943], ["O", 0.1085, 0.6209, 0.4404], ["Si", 0.7304, 0.4575, 0.9049], ["O", 0.1062, 0.3304, 0.7782], ["O", 0.1019, 0.5951, 0.5783], ["O", 0.9258, 0.0618, 0.7687], ["O", 0.3959, 0.9351, 0.4735], ["Al", 0.5298, 0.0505, 0.5836], ["O", 0.782, 0.8064, 0.4802], ["O", 0.2249, 0.6204, 0.8916], ["Si", 0.5551, 0.1603, 0.6702], ["Si", 0.3353, 0.3551, 0.9254], ["O", 0.7049, 0.9798, 0.8004], ["O", 0.1213, 0.7141, 0.6583], ["O", 0.1552, 0.8227, 0.7929], ["Si", 0.8552, 0.7134, 0.5715], ["O", 0.9148, 0.2346, 0.6256], ["O", 0.9777, 0.3139, 0.9588], ["O", 0.2605, 0.4355, 0.9597], ["O", 0.5152, 0.7469, 0.6285], ["Si", 0.3253, 0.8497, 0.5079], ["O", 0.3765, 0.0384, 0.5901], ["O", 0.4918, 0.979, 0.9441], ["O", 0.8657, 0.1198, 0.8445], ["O", 0.8925, 0.6134, 0.5357], ["O", 0.1345, 0.128, 0.4581], ["Si", 0.6853, 0.5854, 0.7323], ["Si", 0.0501, 0.6205, 0.6272], ["O", 0.2726, 0.2245, 0.9075], ["O", 0.8259, 0.6305, 0.7264], ["O", 0.6629, 0.4043, 0.8177], ["O", 0.1268, 0.1382, 0.988], ["Si", 0.9214, 0.6228, 0.7685], ["O", 0.2808, 0.851, 0.6266], ["O", 0.6214, 0.3628, 0.9012], ["Si", 0.3156, 0.9078, 0.5806], ["O", 0.7659, 0.4971, 0.9531], ["O", 0.641, 0.6135, 0.7814], ["O", 0.735, 0.9568, 0.9431], ["O", 0.5836, 0.0161, 0.6734], ["O", 0.9571, 0.415, 0.5755], ["O", 0.0555, 0.764, 0.9396], ["O", 0.0227, 0.8767, 0.7239], ["Si", 0.7746, 0.3454, 0.6904], ["O", 0.471, 0.4664, 0.4848], ["O", 0.6128, 0.0969, 0.8875], ["O", 0.7297, 0.2511, 0.4859], ["Si", 0.6428, 0.8045, 0.6116], ["Si", 0.9379, 0.9967, 0.7212], ["Al", 0.594, 0.2212, 0.9221], ["Si", 0.2538, 0.7696, 0.6687], ["O", 0.7056, 0.5759, 0.8717], ["O", 0.2921, 0.3, 0.4884], ["O", 0.6254, 0.6308, 0.4563], ["O", 0.2572, 0.9611, 0.9563], ["O", 0.9155, 0.6775, 0.6183], ["O", 0.6312, 0.1818, 0.9752], ["O", 0.2523, 0.5171, 0.8089], ["O", 0.126, 0.2728, 0.6739], ["Si", 0.1393, 0.2082, 0.8877], ["Si", 0.6773, 0.1197, 0.4991], ["O", 0.6302, 0.9345, 0.5893], ["O", 0.4293, 0.6549, 0.8497], ["O", 0.9966, 0.0779, 0.6831], ["O", 0.0578, 0.4782, 0.498], ["O", 0.0347, 0.6924, 0.8575], ["O", 0.1291, 0.6246, 0.9942], ["Si", 0.1566, 0.8994, 0.7472], ["O", 0.7138, 0.4242, 0.7331], ["O", 0.5232, 0.3059, 0.7599], ["O", 0.2201, 0.9171, 0.5395], ["O", 0.8989, 0.8543, 0.9888], ["O", 0.8534, 0.3868, 0.8882], ["Si", 0.9786, 0.3967, 0.9157], ["Al", 0.5894, 0.2806, 0.5731], ["Si", 0.3148, 0.5565, 0.8565], ["O", 0.1676, 0.0436, 0.755], ["O", 0.5471, 0.1883, 0.6186], ["Si", 0.8617, 0.9058, 0.5068], ["O", 0.4122, 0.7651, 0.9636], ["O", 0.0592, 0.4941, 0.6558], ["O", 0.8927, 0.3913, 0.4527], ["O", 0.5862, 0.5971, 0.6941], ["Si", 0.6138, 0.9674, 0.9136], ["O", 0.9239, 0.7593, 0.789], ["O", 0.4321, 0.1897, 0.6973], ["Si", 0.5736, 0.9378, 0.7793], ["Si", 0.9955, 0.0621, 0.8589], ["O", 0.606, 0.8555, 0.7359], ["O", 0.1211, 0.1401, 0.8376], ["Si", 0.033, 0.7978, 0.8222], ["O", 0.9836, 0.9496, 0.4821], ["Al", 0.1684, 0.183, 0.7827], ["O", 0.3212, 0.2148, 0.779], ["O", 0.3022, 0.4955, 0.5492], ["O", 0.228, 0.4539, 0.7195], ["Si", 0.1757, 0.413, 0.6723], ["O", 0.7154, 0.8175, 0.6577], ["O", 0.7949, 0.4288, 0.6483], ["O", 0.4119, 0.822, 0.551], ["O", 0.6715, 0.241, 0.6858]]}, "definitions": "The barrier for holes is the channel's valence edge less the insulator's, and that for electrons is the insulator's conduction edge less the channel's. By our own rule, the glass's valence edge passes over one filled level for every 20 anions, which in oxides usually puts it 0.2 to 0.7 eV under the highest, and with nitrogen can put it further. Its conduction edge passes over up to as many empty levels that are spread over fewer than ten atoms.", "run_times": ["r²SCAN and HSE06 on the channel's crystal in our DFT code (8 atoms): 26 s on 16 vCPUs (Intel Xeon).", "melt, quench and vibrations of the glass with PET-MAD, 6 runs (118 atoms): 2,426 to 2,746 s each on 4 vCPUs (AMD EPYC).", "r²SCAN relaxation of the glass in our DFT code, 6 runs (118 atoms): 82 to 181 s each on 16 vCPUs (AMD EPYC, Intel Xeon).", "levels of the glass in our DFT code, once with HSE06 and twice with dielectric-dependent PBE0, 6 runs (118 atoms): 219 to 574 s each on 16 vCPUs (AMD EPYC, Intel Xeon).", "melt and quench of the insulator on the channel with PET-MAD, 10 runs (231 atoms): 1,100 to 1,548 s each on 16 vCPUs (AMD EPYC).", "r²SCAN relaxation of the stack in our DFT code, 10 runs (231 atoms): 100 to 411 s each on 16 vCPUs (AMD EPYC, Intel Xeon)."]}